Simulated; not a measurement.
{"formula": "Ba3YRhO6", "space_group": "R-3c", "property": "dielectric response", "method": {"name": "r²SCAN perturbation theory, at 0 K", "program": "dft", "known_error": "In our tests against measurements, in r²SCAN, electronic permittivities under 5, in transition metals' compounds, were typically 10% off (4 crystals), and static ones under 20 were 4% off (85, mostly measured at room temperature)."}, "notes": ["The indices and the reflectance, at normal incidence, hold well below the gap and above the vibrations, and the polarisability is by Clausius and Mossotti's relation. A single permittivity is a mean over directions, and the single index and the reflectance follow from the mean electronic permittivity. The principal indices are listed lowest first, and the birefringence is their spread.", "Tensors have x along a and y in the plane of a and b, and a Born tensor is that of the atom at its site's listed position, with a row for each direction of the field.", "The listed frequencies are harmonic, at Γ and transverse, with each degenerate set given once. Stability away from Γ wasn't calculated.", "The remaining notes are on the crystal's structure and ground state.", "In our tests on compounds of Rh, Ir, Pd, Pt or Au with oxygen or a halogen, the gap in r²SCAN was typically 30 to 50% narrower than HSE06's, which may itself be too wide."], "structure": {"cell": {"a": 10.295, "c": 11.566}, "sites": [["Ba", "18e", 0.3677, 0, 0.25], ["Y", "6a", 0, 0, 0.25], ["Rh", "6b", 0, 0, 0], ["O", "36f", 0.0187, 0.1684, 0.3864]], "relaxed_in": "r²SCAN", "starting_structure": "a guess, made by putting other elements into another crystal's structure, and relaxing or resizing it with learned potentials"}, "values": {"static_permittivity": 14.9, "electronic_permittivity": 4.74, "ionic_permittivity": 10.2, "refractive_index": 2.18, "principal_refractive_indices": [2.127, 2.127, 2.274], "birefringence": 0.147, "reflectance_below_the_gap": 0.137, "electronic_polarisability_Å3_per_formula_unit": 23.4, "static_permittivity_tensor": [[14.1, 0, 0], [0, 14.1, 0], [0, 0, 16.5]], "electronic_permittivity_tensor": [[4.53, 0, 0], [0, 4.53, 0], [0, 0, 5.17]], "born_charges_e": [{"site": "Ba", "mean": 2.88, "tensor": [[2.96, 0, 0], [0, 3.17, 0.45], [0, 0.36, 2.49]]}, {"site": "Y", "mean": 3.51, "tensor": [[2.24, 0, 0], [0, 2.24, 0], [0, 0, 6.05]]}, {"site": "Rh", "mean": 1.47, "tensor": [[1.27, 0, 0], [0, 1.27, 0], [0, 0, 1.87]]}, {"site": "O", "mean": -2.27, "tensor": [[-1.83, 0.42, -0.18], [0.33, -2.4, 0.36], [-0.23, 0.42, -2.57]]}], "infrared_active_frequencies_cm-1": [88, 94, 109, 127, 145, 150, 199, 243, 252, 303, 338, 361, 386, 391, 428, 454, 484], "permittivity_that_each_adds": [0.09, 0.0, 0.81, 0.05, 4.02, 0.76, 0.11, 1.18, 0.48, 0.07, 0.23, 0.01, 1.19, 0.06, 0.01, 0.69, 0.39], "other_optical_frequencies_cm-1": [85, 87, 91, 105, 117, 129, 134, 179, 193, 202, 212, 213, 257, 268, 305, 356, 371, 386, 444, 465, 470, 491, 513, 516, 546], "highest_polar_longitudinal_frequency_cm-1": 562}, "ground_state": {"method": "r²SCAN", "program": "dft", "energy_above_hull_meV_per_atom": 0, "magnetic_order": "none"}, "notes_on_the_results": {"notes": ["Of the 10.2 that the ions add to the mean permittivity, 4.02 comes from the vibration at 145 cm⁻¹ (kinetic energy 42% Rh, 31% Ba and 22% O), 1.19 from that at 386 cm⁻¹ (66% O and 33% Rh) and 1.18 from that at 243 cm⁻¹ (49% O, 37% Y and 12% Rh). The lowest vibration that adds 0.1 or more is at 109 cm⁻¹ (45% Ba, 24% Rh, 21% Y and 11% O), and adds 0.81. The polar vibrations' mean frequency, weighted by what each adds and taken over inverse squares, is 172 cm⁻¹.", "The lowest optical vibration's kinetic energy is 96% Ba, and the highest one's 100% O.", "The structure's symmetry forbids piezoelectricity."]}, "run_times": {"this_property": ["r²SCAN DFPT Γ-point phonons, permittivity and Born charges with their ground state (22 atoms, 54 k-points, further k-points of its own for the field's response): 52 s on 16 vCPUs (AMD EPYC)."]}}